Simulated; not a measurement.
{"formula": "C17H18N2OS", "space_group": "P-1", "property": "refractive index and optical absorption", "method": {"name": "r²SCAN+rVV10 by independent particles, moved to HSE06's gap, without excitons, local fields, phonons or spin–orbit coupling", "program": "dft", "known_error": "In our tests on three crystals of molecules or rare-gas atoms the refractive index was 6 to 9% too high, partly because their relaxed cells are denser than the measured ones."}, "notes": ["Local fields, which are strong in a molecule or a molecular ion, would lower the index most along its bonds, and can halve the birefringence, though they hardly changed a carbonate's.", "The onsets rest on HSE06's gap, which is too narrow in such crystals, and leave out excitons, which lower a real edge and so take back much of that error, or reverse it. In our two tests, that gap lay 0.3 and 0.4 eV above the measured edge of absorption.", "Coordinates of k are in the reciprocal axes of the conventional cell.", "The remaining notes are on the crystal's structure and ground state.", "In a crystal of molecules, the gap in r²SCAN+rVV10 was typically 35 to 45% narrower than by G₀W₀ in our tests."], "caution": "The crystal's structure or ground state is in some doubt; see the notes after the results.", "structure": {"cell": {"a": 7.107, "b": 8.947, "c": 12.67, "alpha": 98.11, "beta": 107.35, "gamma": 96.71}, "sites": [["C", "2i", 0.0091, 0.0642, 0.3262], ["C", "2i", 0.0299, 0.223, 0.3289], ["C", "2i", 0.0805, 0.6875, 0.6214], ["C", "2i", 0.1315, 1.0018, 0.6301], ["C", "2i", 0.1269, 0.4759, 0.8996], ["C", "2i", 0.1614, 0.2943, 0.2715], ["C", "2i", 0.1339, 0.3328, 0.9296], ["C", "2i", 0.1406, -0.0311, 0.2837], ["C", "2i", 0.2203, 0.756, 0.5785], ["C", "2i", 0.2468, 0.9137, 0.5842], ["C", "2i", 0.2711, 0.5377, 0.8575], ["C", "2i", 0.2832, 0.2501, 0.9185], ["C", "2i", 0.2899, 0.0987, 0.956], ["C", "2i", 0.4129, 0.7792, 0.1397], ["C", "2i", 0.418, 0.4542, 0.8434], ["C", "2i", 0.4281, 0.3102, 0.8736], ["C", "2i", 0.4413, 0.5082, 0.3063], ["H", "2i", 0.0101, 0.5391, 0.909], ["H", "2i", 0.0224, 0.2833, 0.963], ["H", "2i", 0.0616, 0.5647, 0.6191], ["H", "2i", 0.1497, 0.124, 0.6311], ["H", "2i", 0.1215, 0.8543, 0.303], ["H", "2i", 0.1081, -0.0413, 0.193], ["H", "2i", 0.1627, 0.0665, 0.9841], ["H", "2i", 0.2706, 0.6497, 0.8342], ["H", "2i", 0.2897, 0.0076, 0.8885], ["H", "2i", 0.2981, 0.021, 0.3223], ["H", "2i", 0.3081, 0.6871, 0.5411], ["H", "2i", 0.3346, 0.3822, 0.151], ["H", "2i", 0.3181, 0.4382, 0.4204], ["H", "2i", 0.3055, 0.7161, 0.17], ["H", "2i", 0.3319, 0.8093, 0.0597], ["H", "2i", 0.3547, 0.969, 0.5507], ["H", "2i", 0.426, 0.1034, 0.0263], ["H", "2i", 0.4791, 0.8867, 0.1996], ["O", "2i", 0.1467, 0.2443, 0.1733], ["N", "2i", 0.297, 0.4211, 0.3357], ["N", "2i", 0.4362, 0.4757, 0.1994], ["S", "2i", 0.3915, 0.3555, 0.595]], "relaxed_in": "r²SCAN+rVV10", "starting_structure": "a measured one from the Crystallography Open Database"}, "values": {"refractive_index_at_long_wavelengths": 1.77, "electronic_permittivity": 3.14, "refractive_index_at_589_nm": 1.82, "refractive_index_at_589_nm_by_polarisation": {"at 49° from c": 1.68, "at 38° from b": 1.85, "at 44° from a": 1.92}, "birefringence_at_long_wavelengths": 0.221, "birefringence_at_589_nm": 0.245, "abbe_number": 21, "onset_of_direct_absorption_at_1_per_μm_eV": 4.01, "onset_above_band_gap_eV": 0.19, "onset_of_direct_absorption_at_10_per_μm_eV": 4.29, "direct_absorption_at_589_nm_per_μm": 0, "efficiency_of_an_ideal_solar_cell_0.5_μm_thick_by_direct_absorption_percent": 0.0}, "ground_state": {"method": "r²SCAN+rVV10", "program": "dft", "energy_above_hull_meV_per_atom": 147, "magnetic_order": "none"}, "notes_on_the_results": {"notes": ["Every transition is moved up by 0.86 eV, which makes the least direct gap 3.84 eV, as in HSE06. That is also its band gap, to within 0.02 eV.", "The transition across r²SCAN+rVV10's least direct gap, at the zone-boundary point k = (−0.5, 0.5, 0.5), is forbidden or nearly so: its Kane energy 2|p|²/m is under 0.01 eV. The first transition at that point whose mean Kane energy is 1 eV or more lies 1.89 eV higher.", "Some polarisation reaches 1 per μm at 3.92 eV, and at 4.35 eV all of them do, a spread of 0.43 eV. The first polarisation lies at 48° from c and the last at 25° from a, 30° apart. In between, the strongest absorption falls back to 1.7 per μm, at 4.12 eV.", "Up to 11 eV, the mean ε₂, smoothed by 0.1 eV, has peaks of 1.8 at 4.4 eV, 5.7 at 5.9 eV and 1.4 at 8.4 eV.", "The remaining notes are on the crystal's structure and ground state.", "The crystal's relaxation moved far from the starting structure.", "Its volume ends 7% smaller than in the measured structure from which it began. The calculation leaves out thermal and zero-point expansion."]}, "run_times": {"this_property": ["HSE06 single point with band energies (78 atoms, 12 k-points, bands at 6 k-points): 47 s on 32 vCPUs (Intel Xeon).", "r²SCAN+rVV10 single point with independent-particle optics (78 atoms, 24 k-points, 292 bands, k·p interpolation between the k-points): 2.1 min on 16 vCPUs (Intel Xeon).", "r²SCAN+rVV10 single point with independent-particle optics (78 atoms, 24 k-points, 1 k-point for the optics, 108 empty bands): 52 s on 16 vCPUs (Intel Xeon).", "Together these used 73 vCPU-minutes."]}}